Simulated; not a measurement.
{"formula": "NbPd2Au2", "space_group": "C2/m", "property": "optical response and colour of a metal", "method": {"name": "r²SCAN", "program": "dft", "known_error": "In our tests on 21 metals, its reflectance near 633 nm missed the measured one by 4 percentage points in the median, but by 19 to 28 in copper, TiN and AuAl₂, and in an earlier test by 38 in VN."}, "notes": ["The spectrum is that of independent particles, without local fields or spin–orbit coupling. The free electrons' damping isn't calculated, but taken as 0.1 eV. The transitions between bands are smeared by 0.1 eV, and their lifetimes, which would smooth peaks and dips, are left out.", "A reflectance is a flat surface's at normal incidence, and the colour is that of its mirror reflection in daylight. They and ε are means over polarisations. The film is free-standing and has that mean ε, and the sunlight is AM1.5G. The sphere is far smaller than the wavelength, and a value for a range is a mean over photon energy. The dip is the lowest clear local minimum from 390 to 750 nm, and its place is only rough.", "r²SCAN puts the filled d bands of Au too high, so any transitions from them begin too low, in a true metal by some tenths of an eV.", "The lowest plasmon is taken as the first energy at which ε₁ rises through zero with an ε₂ under 2, or under 5 if that zero is sharp. The strongest peak of energy loss can lie far higher. Over 8 eV ε₁ often grazes zero, so the plasmon can be many eV wide, and another zero could have counted. Its energy hasn't been tested against measurement."], "structure": {"cell": {"a": 8.929, "b": 3.947, "c": 6.363, "beta": 133.86}, "sites": [["Nb", "2a", 0, 0, 0], ["Pd", "4i", 0.3963, 0, 0.1873], ["Au", "4i", 0.2017, 0, 0.6025]], "relaxed_in": "r²SCAN", "starting_structure": "a guess, made by putting other elements into another crystal's structure, and relaxing or resizing it with learned potentials"}, "values": {"unscreened_plasma_energy_of_free_electrons_eV": 3.43, "least_unscreened_plasma_energy_over_polarisations_eV": 3.05, "polarisation_of_plasmon_and_onset": "in the direction in which the crystal conducts best", "lowest_plasmon_eV": 21.68, "interband_onset_eV": null, "reflectance_percent": {"450 nm": 59, "550 nm": 54, "633 nm": 56, "650 nm": 57}, "permittivity_at_633_nm": {"ε1": 6.9, "ε2": 29}, "dip_in_reflectance": {"wavelength_nm": 520, "reflectance_percent": 53}, "interband_ε2": {"0.5 eV": 18, "0.75 eV": 23, "1 eV": 39, "1.25 eV": 39, "1.5 eV": 31, "2 eV": 29, "3 eV": 28, "5 eV": 6.5}, "colour_CIELAB": {"L*": 79, "a*": 4, "b*": -3, "C*": 5}, "sunlight_absorbed_by_an_opaque_piece_percent": 42, "daylight_through_a_10_nm_film_percent": 17, "width_of_hyperbolic_range_eV": 0.0, "absorption_of_a_small_sphere_in_water_um2_per_um3": {"400 to 700 nm": 8.6, "700 to 1350 nm": 3.2}, "mean_interband_ε2_from_800_to_2500_nm": 32}, "ground_state": {"method": "r²SCAN", "program": "dft", "energy_above_hull_meV_per_atom": 0, "magnetic_order": "none"}, "notes_on_the_results": {"notes": ["The free electrons' plasma energy is 3.43 eV (3.8 along b, 3.3 nearly perpendicular to the ab plane and 3.1 at 7° from a). The plasmon is given for light polarised in the direction in which the crystal conducts best. That polarisation's ε₁ first rises through zero at 0.51 eV, but with an ε₂ of 26 that is too damped to count as a plasmon. The lowest zero that is sharp, or has little loss, is the plasmon at 21.68 eV.", "Up to 8 eV, the mean ε₂ of the transitions between bands has local peaks of 41 at 1.1 eV and 29 at 2.8 eV. For light polarised in the direction in which the crystal conducts best, the ε₂ of the transitions between bands is already over 1 at 0.3 eV, the lowest energy that is looked at, so no onset is given. A clear window, in which it stays under 1 just above the plasmon, is looked for only where the plasmon lies under 5 eV.", "At 633 nm, depending on the polarisation, the reflectance runs from 53 to 62%, a contrast of 8 points by the unrounded values.", "The absorption of a small sphere of it in water has no strong, clear peak between 0.5 and 5 eV, but rises to 76 μm² per μm³ by 5 eV. The sphere's plasmon needs ε₁ near −3.5 and a small ε₂.", "From 2.68 eV to 3.09 eV, ε₁ is negative for one polarisation and positive for another, and that is the widest of several such stretches. But to count as hyperbolic it has to be larger in size than ε₂ in both, and no such range is 0.05 eV wide. Within that stretch it comes nearest at 2.89 eV, where ε is −6.8 + 25i perpendicular to the ab plane and 9.3 + 34i along a."]}, "run_times": {"this_property": ["r²SCAN single point with independent-particle optics (5 atoms, 768 k-points, 384-point k-mesh for the optics, 84 bands, k·p interpolation between the k-points): 2.2 min on 4 vCPUs (AMD EPYC)."]}}